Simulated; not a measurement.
{"formula": "Ni7GaAs2Te2", "space_group": "I4/mmm", "property": "relaxed structure and formation energy", "method": {"name": "r²SCAN", "program": "dft", "known_error": "On compounds other than oxides and halides in our tests, it missed measured formation enthalpies by 0.06 eV per atom and volumes by 1.6% on average. Its competing phases and elements may have used any of our builds. Put on one zero, their energies agreed within 0.13 meV per atom in nine of ten, but about one magnetic run in fifty ended in another state."}, "notes": ["A learned potential took the relaxation's first steps, and DFT finished it. No distortion of lower symmetry was looked for, except any that an order of spins or orbitals brings, so the crystal may be unstable against one.", "The values with spin–orbit coupling rest on a further run, with no atom moved. All the others leave it out.", "The hull is built from a list of measured and predicted phases of these elements, in the same method. Most of those were relaxed by a learned potential and then loosely by DFT, which in a few left the potential's cell as it was.", "In our tests the cohesive energies of 22 transition metals missed by 0.4 eV per atom on average, and a compound carries its elements' errors in proportion.", "The states at the Fermi level are averaged over about 0.1 eV.", "A label such as Ni1 counts that element's sites, in the structure's order.", "Our list of phases has no other structure of this formula, so none was compared."], "values": {"formation_energy_eV_per_atom": -0.244, "energy_above_hull_meV_per_atom": 54, "cohesive_energy_eV_per_atom": 4.05, "band_gap_eV": 0.0, "states_at_fermi_level_per_eV_per_atom": 0.34, "unenhanced_sommerfeld_coefficient_mJ_per_K2_per_mol_of_atoms": 0.8, "density_g_per_cm3": 8.03, "volume_Å3_per_atom": 15.27, "magnetic_order": "none", "formation_energy_with_spin_orbit_eV_per_atom": -0.242, "band_gap_with_spin_orbit_eV": 0.0, "states_at_fermi_level_with_spin_orbit_per_eV_per_atom": 0.33, "dimensions_of_bonding": 3, "is_polar": false, "nearest_neighbours_Å": {"Ni–As": 2.3, "Ni–Ga": 2.5, "Ni–Ni": 2.5, "Ni–Te": 2.57}, "neighbours": {"Ni1": "8 Ni at 2.50 Å and 4 Ga at 2.59 Å [cuboctahedron]", "Ni2": "1 As at 2.33 Å and 5 Te (1 at 2.57 and 4 at 2.60 Å) [NiAsTe₅ octahedron, angles 85 to 95°]", "Ni3": "2 As at 2.30 Å, 6 Ni (2 at 2.50 and 4 at 2.59 Å) and 2 Ga at 2.50 Å", "Ga": "12 Ni (8 at 2.50 and 4 at 2.59 Å) [cuboctahedron]", "As": "5 Ni (4 at 2.30 and 1 at 2.33 Å)", "Te": "5 Ni (1 at 2.57 and 4 at 2.60 Å) [TeNi₅ square pyramid]"}, "shortest_distances_of_other_pairs_Å": {"Ga–Ga": 3.66}, "lowest_mixture_of_other_formulas": [{"formula": "Ni5GaTe2", "space_group": "I4/mmm", "share_of_atoms": 0.417, "formation_energy_eV_per_atom": -0.28, "structure_is_by_analogy": true}, {"formula": "Ni11As8", "space_group": "P4_12_12", "share_of_atoms": 0.396, "formation_energy_eV_per_atom": -0.309, "structure_is_from": "the Materials Project"}, {"formula": "Ni3GaTe2", "space_group": "P6_3/mmc", "share_of_atoms": 0.188, "formation_energy_eV_per_atom": -0.308, "structure_is_from": "OQMD"}], "energy_above_that_mixture_meV_per_atom": 54}, "structure": {"cell": {"a": 3.659, "c": 27.368}, "sites": [["Ni", "2a", 0, 0, 0], ["Ni", "4e", 0, 0, 0.1988], ["Ni", "8g", 0, 0.5, 0.0625], ["Ga", "2b", 0, 0, 0.5], ["As", "4e", 0, 0, 0.1135], ["Te", "4e", 0, 0, 0.2927]], "relaxed_in": "r²SCAN", "before_relaxation": {"source": "a calculated one from the Alexandria database", "space_group": "I4/mmm", "cell": {"a": 3.683, "c": 27.781}, "sites": [["Ni", "2a", 0, 0, 0], ["Ni", "4e", 0, 0, 0.1985], ["Ni", "8g", 0, 0.5, 0.0631], ["Ga", "2b", 0, 0, 0.5], ["As", "4e", 0, 0, 0.1142], ["Te", "4e", 0, 0, 0.2916]]}}, "notes_on_the_results": {"notes": ["Through its 1 As and 5 Te, Ni2 shares edges with 8 Ni, and corners with 8 Ni (Ni–As/Te–Ni 127 to 170°). Through its 2 As, Ni3 shares corners with 8 Ni (Ni–As–Ni 68 to 127°). That count leaves out Ga.", "The formation energy is relative to ferromagnetic fcc Ni, α-Ga, black As (not its usual form) and trigonal Te.", "No lower state came from starting with parallel spins. The first, coarse run had moments, which died in the relaxation."]}, "run_times": {"relaxation_and_ground_state": ["The learned potential PET-OMat, first guess at the structure, which DFT may not use (12 atoms): 8 s on 4 vCPUs (AMD EPYC).", "r²SCAN single point, 5 runs (12 atoms): from 14 s (200 k-points, light settings) to 37 s (484 k-points) on 4 vCPUs (Intel Xeon), summing to 2.2 min.", "r²SCAN relaxation, 3 runs (12 atoms): from 19 s (200 k-points, spin-polarised, 5 steps) to 29 s (484 k-points, 4 steps) on 16 vCPUs (Intel Xeon), summing to 70 s.", "r²SCAN single point with band energies (12 atoms, 256 k-points, bands at 151 k-points): 30 s on 16 vCPUs (Intel Xeon).", "r²SCAN single point with density of states (12 atoms, 144 k-points, 1,152-point k-mesh for the density of states): 10 s on 16 vCPUs (Intel Xeon).", "r²SCAN+SOC single point with density of states (12 atoms, 144 k-points, 1,152-point k-mesh for the density of states): 63 s on 16 vCPUs (Intel Xeon).", "Together these used 55 vCPU-minutes."]}}